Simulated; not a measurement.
{"formula": "CsTmS2", "space_group": "R-3m", "property": "refractive index and optical absorption", "method": {"name": "r²SCAN+rVV10 by independent particles, moved to HSE06's gap, without excitons, local fields, phonons or spin–orbit coupling", "program": "our DFT code"}, "notes": ["The 4f electrons of Tm are held in the core, so every transition from or to them is missing, and the real crystal can absorb light below these onsets.", "The onsets share the error of HSE06's gap. In our tests on six semiconductors with 4f electrons in the core, HSE06's gap was narrower than the measured one, mostly an edge of absorption, by 0.35 eV on average and by up to 0.6.", "Coordinates of k are in the reciprocal axes of the conventional cell.", "The remaining notes are on the crystal's structure and ground state.", "Tm is calculated as trivalent, with its 4f electrons held in the core, so their moment and levels are left out. Its PAW file is pslibrary's, regenerated with an added f projector that was set by agreement with VASP.", "The gap in r²SCAN+rVV10 is usually too narrow, but the 4f levels that are left out, above all Pr's and Tb's, can really lie inside a wide gap, and make the real one narrower still."], "structure": {"cell": {"a": 3.995, "c": 23.999}, "sites": [["Cs", "3a", 0, 0, 0], ["Tm", "3b", 0, 0, 0.5], ["S", "6c", 0, 0, 0.2269]], "relaxed_in": "r²SCAN+rVV10", "starting_structure": "a calculated one from the Materials Project"}, "values": {"refractive_index_at_long_wavelengths": 2.17, "electronic_permittivity": 4.72, "refractive_index_at_589_nm": 2.26, "refractive_index_at_589_nm_by_polarisation": {"across c": 2.28, "along c": 2.23}, "birefringence_at_long_wavelengths": 0.045, "birefringence_at_589_nm": 0.055, "abbe_number": 17, "onset_of_direct_absorption_at_1_per_μm_eV": 3.72, "onset_above_band_gap_eV": 0.72, "onset_of_direct_absorption_at_10_per_μm_eV": 3.88, "direct_absorption_at_589_nm_per_μm": 0, "efficiency_of_an_ideal_solar_cell_0.5_μm_thick_by_direct_absorption_percent": 0.4}, "ground_state": {"method": "r²SCAN+rVV10", "program": "our DFT code", "energy_above_hull_meV_per_atom": 0, "magnetic_order_without_4f_moments": "none"}, "notes_on_the_results": {"notes": ["Every transition is moved up by 0.65 eV, which makes the least direct gap 3.72 eV, as in HSE06. The band gap in HSE06 is 3.00 eV, and without phonons nothing is absorbed between the two.", "The transition across r²SCAN+rVV10's least direct gap, at the zone-boundary point k = (0, 0.5, 1), is allowed: its Kane energy 2|p|²/m is 1.33 eV, as a mean over polarisations (0.52 across c and 3.0 along c). Another strong transition lies only 0.10 eV higher, and isn't counted.", "The polarisations' onsets lie close together: their spread, from where one reaches 1 per μm to where all do, is 0.02 eV.", "Up to 11 eV, the mean ε₂, smoothed, has peaks of 4.8 at 5.0 eV and 7.8 at 7.3 eV.", "Sunlight (AM1.5G) offers 1.9 mA/cm² above the band gap of 3.00 eV, of which a film 500 nm thick on a mirror, with no reflection at its front, absorbs 0.2 by direct transitions. With only the radiative loss of a perfect absorber with that gap, a film's efficiency would be 0.4%. With so indirect a gap a real film also absorbs with a phonon's help, as silicon does, and could be far more efficient."], "on_the_method": {"known_error": "We have no test with 4f electrons held in the core, and in our tests on 54 other crystals with direct gaps over 1.2 eV, it missed the refractive index measured below the gap by 3% on average."}}, "run_times": {"this_property": ["Our DFT code, HSE06 single point with band energies (4 atoms, 100 k-points, bands at 1 k-point): 17 s on 16 vCPUs (AMD EPYC).", "Our DFT code, r²SCAN+rVV10 single point with independent-particle optics, 2 runs (4 atoms, 196 k-points): 9 s (1 k-point for the optics, 15 empty bands) and 40 s (26 empty bands) on 4 vCPUs (AMD EPYC).", "Together these used 7.8 vCPU-minutes."]}}